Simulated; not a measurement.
{"formula": "BaCu4Ga4", "space_group": "I4/m", "property": "orbital make-up of the electronic states", "method": {"name": "r²SCAN, with Löwdin's projections of the states", "program": "our DFT code", "known_error": "In our tests on 61 crystals, our DFT code and VASP agreed within 0.05 eV on a centre and 1 point on a share nine times in ten, but another choice of orbitals often changes a share by 10 to 60% of itself, and typically moves a centre by 0.1 eV, or by 0.3 for an early metal's d and 0.7 for a metal's p."}, "notes": ["Our DFT code projects the states on free atoms' orbitals, made orthogonal by Löwdin's method, and our own script averages over energy, so counts and shares are approximate.", "A shell's centre is the mean energy of the middle 80% of its filled states, over all its element's atoms, and its marks are the means around their 10% and 90% points. Its count includes its share of the bonds, so a formally empty shell has one too.", "Energies are from the Fermi level, and states are counted down to −12 eV, or −17 for Ba 5p, Ga 4s and Ga 4p. A shell may have gaps between its marks, so its centre is a mean and needn't be a level. Weight in a distant band can pull a mark far out, and the centre too.", "Densities of states are of both spins, and are converged to about 5%, except beside narrow peaks and in dips. Those at the Fermi level are averaged over about 0.1 eV, so beside a steep edge they take in its tail.", "The rest of the states lies in shells that aren't named, such as most elements' outer s, or in no orbital, as between the atoms. Most metals' empty p shells aren't projected on, so their neighbours' counts and shares take in part of that weight.", "The empty d shell of Ba is projected on for the shares, and not for the counts.", "The d shell of Ba is wide enough to take in part of the neighbours' states, so its weight at the Fermi level can be too high.", "These states are calculated without spin–orbit coupling, which would split Ba 5p."], "values": {"filled_shells": {"Ba 5p": {"electrons_per_atom": 6.0, "centre_eV": -14.19, "lower_mark_eV": -14.3, "upper_mark_eV": -13.7}, "Cu 3d": {"electrons_per_atom": 9.7, "centre_eV": -3.66, "lower_mark_eV": -4.5, "upper_mark_eV": -3.0}, "Ga 4s": {"electrons_per_atom": 1.2, "centre_eV": -6.73, "lower_mark_eV": -10.4, "upper_mark_eV": -1.8}, "Ga 4p": {"electrons_per_atom": 2.6, "centre_eV": -3.71, "lower_mark_eV": -8.5, "upper_mark_eV": -0.8}}, "states_at_the_fermi_level_per_eV_per_atom": 0.17, "mean_states_per_eV_per_atom_in_ranges_from_the_fermi_level": {"−1.5 to 0 eV": 0.28, "−0.3 to 0 eV": 0.13, "0 to 0.3 eV": 0.29, "0 to 1.5 eV": 0.35}, "shares_at_the_fermi_level_percent": {"Ga 4p": 36, "Ba 5d": 31, "Cu 3d": 10, "Ga 4s": 9, "the rest": 15}, "states_at_the_fermi_level_per_eV_per_atom_of_its_element": {"Ba 5d": 0.47, "Cu 3d": 0.039, "Ga 4s": 0.033, "Ga 4p": 0.14}}, "structure": {"cell": {"a": 8.519, "c": 4.491}, "sites": [["Ba", "2a", 0, 0, 0], ["Cu", "8h", 0.2031, 0.3243, 0], ["Ga", "8h", 0.1196, 0.6019, 0]], "relaxed_in": "r²SCAN", "starting_structure": "a calculated one from the Alexandria database"}, "ground_state": {"method": "r²SCAN", "program": "our DFT code", "energy_above_hull_meV_per_atom": 79, "magnetic_order": "none"}, "notes_on_the_results": {"notes": ["Within 1.5 eV of the Fermi level the density of states, per eV and atom and averaged over about 0.1 eV, is highest (0.44) at +0.40 eV. Within 1.5 eV of the Fermi level it is lowest (0.12) at −0.15 eV."]}, "run_times": {"this_property": ["Our DFT code, r²SCAN single point with density of states, 2 runs (9 atoms, 9×9×9 k-mesh, 17×17×17 k-mesh for the density of states): 33 to 44 s each on 16 vCPUs (AMD EPYC).", "Of these, the runs added for the analysis of the shells (methods run: r²SCAN) used 8.8 vCPU-minutes.", "Of these, the runs added for the analysis of the Fermi level (methods run: r²SCAN) used 12 vCPU-minutes.", "A calculation may also rest on runs that weren't added for it."]}}